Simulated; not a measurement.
{"formula": "Li2GaAlSe4", "space_group": "I-4", "property": "relaxed structure and formation energy", "method": {"name": "r²SCAN", "program": "dft", "known_error": "On compounds other than oxides and halides in our tests, it missed measured formation enthalpies by 0.06 eV per atom and volumes by 1.6% on average. Its competing phases and elements may have used any of our builds. Put on one zero, their energies agreed within 0.13 meV per atom in nine of ten, but about one magnetic run in fifty ended in another state."}, "notes": ["A learned potential took the relaxation's first steps, and DFT finished it. No distortion of lower symmetry was looked for, except any that an order of spins or orbitals brings, so the crystal may be unstable against one.", "The hull is built from a list of measured and predicted phases of these elements, in the same method. Most of those were relaxed by a learned potential and then loosely by DFT, which in a few left the potential's cell as it was.", "A label such as Li1 counts that element's sites, in the structure's order.", "Our list of phases has no other structure of this formula, so none was compared.", "The gap in r²SCAN is typically 20 to 30% too narrow, by our tests."], "structure": {"cell": {"a": 5.876, "c": 10.784}, "sites": [["Li", "2a", 0, 0, 0], ["Li", "2c", 0, 0.5, 0.25], ["Ga", "2b", 0, 0, 0.5], ["Al", "2d", 0, 0.5, 0.75], ["Se", "8g", 0.2289, 0.2508, 0.6262]], "relaxed_in": "r²SCAN", "before_relaxation": {"source": "a calculated one from the Open Quantum Materials Database", "space_group": "I-4", "cell": {"a": 5.905, "c": 10.898}, "sites": [["Li", "2a", 0, 0, 0], ["Li", "2c", 0, 0.5, 0.25], ["Ga", "2b", 0, 0, 0.5], ["Al", "2d", 0, 0.5, 0.75], ["Se", "8g", 0.2307, 0.2515, 0.6265]]}}, "values": {"formation_energy_eV_per_atom": -1.161, "energy_above_hull_meV_per_atom": 1, "cohesive_energy_eV_per_atom": 3.62, "band_gap_eV": 3.14, "gap_is_direct": true, "least_direct_gap_eV": 3.14, "density_g_per_cm3": 3.8, "volume_Å3_per_atom": 23.27, "magnetic_order": "none", "dimensions_of_bonding": 3, "is_polar": false, "nearest_neighbours_Å": {"Al–Se": 2.39, "Ga–Se": 2.42, "Li–Se": 2.55}, "neighbours": {"Li1": "4 Se at 2.56 Å [LiSe₄ tetrahedron, angles 106 to 116°]", "Li2": "4 Se at 2.55 Å [LiSe₄ tetrahedron, angles 106 to 117°]", "Ga": "4 Se at 2.42 Å [GaSe₄ tetrahedron]", "Al": "4 Se at 2.39 Å [AlSe₄ tetrahedron]", "Se": "1 Al at 2.39 Å, 1 Ga at 2.42 Å and 2 Li at 2.55 and 2.56 Å"}, "shortest_distances_of_other_pairs_Å": {"Li–Li": 3.99, "Li–Ga": 3.99, "Li–Al": 3.99, "Ga–Al": 3.99}, "lowest_mixture_of_other_formulas": [{"formula": "LiAlSe2", "space_group": "Pna2_1", "share_of_atoms": 0.5, "formation_energy_eV_per_atom": -1.265, "structure_is_from": "the Materials Project"}, {"formula": "LiGaSe2", "space_group": "I-42d", "share_of_atoms": 0.5, "formation_energy_eV_per_atom": -1.058, "structure_is_by_analogy": true}], "energy_above_that_mixture_meV_per_atom": 1}, "notes_on_the_results": {"notes": ["Through its 4 Se, each Li shares corners with 4 Li (Li–Se–Li 103°), 4 Ga and 4 Al. Through its 4 Se, Ga shares corners with 8 Li and 4 Al. Through its 4 Se, Al shares corners with 8 Li and 4 Ga.", "The formation energy is relative to bcc Li, α-Ga, fcc Al and trigonal Se.", "The LiGaSe₂ in the mixture lies 2 meV per atom below a measured form, which is in space group Pna2_1 (COD 1531591).", "No moments survive from a start with parallel spins.", "The band gap is direct, at Γ."]}, "run_times": {"relaxation_and_ground_state": ["The learned potential PET-MAD, first guess at the structure, which DFT may not use (8 atoms): 16 s on 4 vCPUs (AMD EPYC).", "r²SCAN single point, 2 runs (8 atoms): 20 s (4×4×4 k-mesh, spin-polarised) and 23 s (200 k-points) on 4 vCPUs (Intel Xeon).", "r²SCAN relaxation (8 atoms, 4×4×4 k-mesh, 4 steps): 10 s on 4 vCPUs (AMD EPYC).", "r²SCAN single point with band energies, 2 runs (8 atoms, 4×4×4 k-mesh): 8 s (bands at 3 k-points) and 18 s (bands at 62 k-points) on 4 vCPUs (Intel Xeon).", "Together these used 6.3 vCPU-minutes."]}}